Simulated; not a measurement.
{"formula": "K2PuW3O12", "space_group": "R-3m", "property": "Bader charges", "method": {"name": "r²SCAN+U (U = 1 eV on Pu and 3 eV on W), with Bader's analysis of the density", "program": "our DFT code", "known_error": "In our tests on over 100 crystals, our DFT code's and VASP's mean charges of an element differed by 0.01 e in the median, and by about 0.3 e at most, in perchlorates, where our DFT code's match a calculation with all the electrons."}, "notes": ["A Bader charge is not an oxidation state: in a salt it's usually smaller, and in an alloy it also counts how the atoms share the space.", "Our own script averages the atoms' charges, and gives any maximum of the density on a bond between two like atoms of a non-metal or metalloid to those atoms.", "The values leave out spin–orbit coupling.", "The remaining notes are on the crystal's structure and ground state.", "An order of f orbitals can distort a crystal far more here than it really does.", "With spin–orbit coupling a gap in r²SCAN+U is usually too narrow, so it needn't be nearer the real one than the gap without.", "r²SCAN+U can choose the wrong magnetic order, or give one to a crystal that really has none."], "caution": "The crystal's structure or ground state is in some doubt; see the notes after the results.", "structure": {"cell": {"a": 7.378, "c": 18.616}, "sites": [["K", "6c", 0, 0, 0.3441], ["Pu", "3a", 0, 0, 0], ["W", "9d", 0.5, 0, 0.5], ["O", "18h", 0.1207, 0.8793, 0.1784], ["O", "18h", 0.1442, 0.8558, 0.9336]], "relaxed_in": "r²SCAN+U (U = 1 eV on Pu and 3 eV on W)", "starting_structure": "a calculated one from the Alexandria database"}, "values": {"mean_charges_e": {"K": 0.92, "Pu": 2.56, "W": 3.26, "O": -1.18}, "mean_basin_volumes_Å3": {"K": 23.9, "Pu": 16.2, "W": 8.5, "O": 16.0}}, "ground_state": {"method": "r²SCAN+U", "program": "our DFT code", "energy_above_hull_meV_per_atom": 80, "magnetic_order": "antiferromagnetic"}, "notes_on_the_results": {"notes": ["The basins leave out 4% of the cell, where the density is under 0.001 electrons per bohr³.", "The remaining notes are on the crystal's structure and ground state.", "The ground state's moments on plutonium are the spins alone, without the orbital moments that spin–orbit coupling brings. The real moments on plutonium, and their order, may be quite different, or they may vanish.", "The spins lie 7.4 Å or more apart and hardly couple, so they would be paramagnetic at all but the lowest temperatures.", "An order of the f orbitals strains the crystal by up to 1.0% and shifts atoms by up to 0.10 Å, which is averaged out in the structure that is given.", "The ground state's band edges weren't searched for again with spin–orbit coupling, so its gap with that may be too wide."]}, "run_times": {"this_property": ["Our DFT code, r²SCAN+U single point with Bader charges (36 atoms, 64 k-points, spin-polarised): 87 s on 16 vCPUs (Intel Xeon)."]}}